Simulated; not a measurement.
{"formula": "Li2AgNp3S8", "space_group": "R3m", "property": "band gap", "method": {"name": "HSE06, without phonons or spin–orbit coupling", "program": "dft", "known_error": "We have no test on such magnets, and in our tests on four magnetic dioxides of actinides HSE06 missed the measured gap by 0.3 eV on average."}, "notes": ["The least direct gap is taken within one spin.", "Spin–orbit coupling, which is left out, splits a partly filled f shell, and may change this gap markedly.", "Coordinates of k are in the reciprocal axes of the conventional cell.", "The remaining notes are on the crystal's structure and ground state.", "A partly filled 5f shell has several states in r²SCAN, and a calculation can end in one that is up to 0.1 eV per atom above the lowest, with another gap and another ranking of the magnetic orders.", "The ground state's moments on neptunium are the spins alone, without the orbital moments that spin–orbit coupling brings. The real moments on neptunium, and their order, may be quite different, or they may vanish.", "r²SCAN puts the filled 5f levels of neptunium too high and the empty ones too low, so the real gap may be much wider than r²SCAN's.", "r²SCAN can choose the wrong magnetic order, or give one to a crystal that really has none."], "caution": "Some of these results are doubtful; see the notes after them.", "values": {"band_gap_eV": 1.02, "gap_type": "indirect", "valence_top_at": "zone-boundary point k = (0, 0.5, 1)", "conduction_bottom_at": "zone-boundary point k = (0, 0, 1.5)", "least_direct_gap_eV": 1.2, "least_direct_gap_at": "zone-boundary point k = (0, 0.5, 1)", "band_gap_with_spin_orbit_eV": null}, "structure": {"cell": {"a": 8.029, "c": 18.14}, "sites": [["Li", "3a", 0, 0, 0], ["Li", "3a", 0, 0, 0.3877], ["Ag", "3a", 0, 0, 0.6077], ["Np", "9b", 0.167, 0.833, 0.8311], ["S", "3a", 0, 0, 0.2445], ["S", "3a", 0, 0, 0.7522], ["S", "9b", 0.1546, 0.8454, 0.0861], ["S", "9b", 0.1792, 0.8208, 0.5759]], "relaxed_in": "r²SCAN", "starting_structure": "a calculated one from the Alexandria database"}, "ground_state": {"method": "r²SCAN", "program": "dft", "energy_above_hull_meV_per_atom": 65, "band_gap_eV": 0.41, "band_gap_with_spin_orbit_eV": 0.39, "magnetic_order": "ferromagnetic", "kind_of_order_is_decided_in_this_method": false}, "notes_on_the_results": {"notes": ["Both edges belong to the majority spin.", "HSE06's state is the lower of two that were found with the d or f orbitals filled differently, by 3 meV per atom.", "HSE06 with spin–orbit coupling isn't set up here for magnets. The change that the coupling makes in r²SCAN would leave a gap of 1.00 eV, but what it does to this partly filled shell there needn't hold in HSE06.", "The remaining notes are on the crystal's structure and ground state.", "The magnetic order is undecided, since an order that lay near or below parallel spins in rougher runs has no final run on this structure.", "A distortion to a lower symmetry strains the crystal by up to 0.7% and shifts atoms by up to 0.07 Å, which is averaged out in the structure that is given."]}, "run_times": {"this_property": ["HSE06 single point with band energies, 2 runs (14 atoms, 3×3×3 k-mesh, bands at 12 k-points, spin-polarised): 15 to 19 min each on 16 vCPUs.", "PBEsol+U single point, 2 runs (14 atoms, 12 k-points, spin-polarised): 68 s to 4.7 min each on 4 vCPUs (Intel Xeon).", "PBEsol+U search for the lowest filling of the orbitals (14 atoms, 12 k-points, spin-polarised, light settings): 7.7 min on 4 vCPUs (Intel Xeon).", "Together these used 9.8 vCPU-hours."]}}